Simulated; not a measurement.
{"formula": "Co3GaAl2", "space_group": "P4/mmm", "property": "plasma frequency and Fermi velocity", "method": {"name": "r²SCAN", "program": "The DFT code and BoltzTraP2 26.3.1", "known_error": "In our tests on 28 metals, its plasma frequencies missed the measured ones by 13% in the median and were mostly too high, most of all in the magnets Fe and FeSn, at 1.7 and 2.6 times the measured."}, "notes": ["BoltzTraP2 interpolated the bands from 1752 irreducible k-points. The sums over the Fermi surface are at 300 K, without spin–orbit coupling, averaged over magnetic domains. The plasma frequency is Drude's, unscreened. All electrons are taken to have one mean free path λ, which isn't calculated. Correlations that make electrons heavier are left out.", "These are the figures of the magnetic order that is given, and can change much with that order.", "The remaining notes are on the crystal's structure and ground state.", "r²SCAN can give a metal moments that are too large, or that the real one lacks, and can choose the wrong order."], "caution": "The crystal's structure or ground state is in some doubt; see the notes after the results.", "structure": {"cell": {"a": 2.858, "c": 8.432}, "sites": [["Co", "1a", 0, 0, 0], ["Co", "2g", 0, 0, 0.3333], ["Ga", "1d", 0.5, 0.5, 0.5], ["Al", "2h", 0.5, 0.5, 0.1656]], "relaxed_in": "r²SCAN", "starting_structure": "a calculated one from the Alexandria database"}, "values": {"plasma_frequency_eV": 3.77, "rms_fermi_velocity_1e5_m_per_s": 5.58, "resistivity_times_mean_free_path_1e-16_ohm_m2": 21.7, "lowest_plasma_frequency_eV": 3.39, "highest_plasma_frequency_eV": 3.94, "resistivity_times_mean_free_path_along_best_axis_1e-16_ohm_m2": 19.9, "resistivity_times_mean_free_path_along_worst_axis_1e-16_ohm_m2": 26.3}, "ground_state": {"method": "r²SCAN", "program": "dft", "energy_above_hull_meV_per_atom": 0, "magnetic_order": "antiferromagnetic"}, "notes_on_the_results": {"notes": ["The plasma frequency is 3.94 eV in the ab plane and 3.39 along c, with a root mean square of 3.77.", "The resistivity times λ is 19.9 × 10⁻¹⁶ Ω m² in the ab plane and 26.3 along c, with a harmonic mean of 21.7.", "The remaining notes are on the crystal's structure and ground state.", "In its magnetic order, a distortion strains the crystal by up to 1.6%, which is averaged out in the structure that is given."]}, "run_times": {"this_property": ["r²SCAN single point with band energies, 10 runs (12 atoms, 800 k-points, spin-polarised): from 12 s (bands at 102 k-points) to 36 s (bands at 320 k-points) on 16 vCPUs (AMD EPYC), summing to 3.9 min.", "BoltzTraP2, band interpolation and Boltzmann transport, 4 runs (12 atoms, 12 bands): from 5 s (258 irreducible k-points) to 17 s (1,752 irreducible k-points) on 4 vCPUs (AMD EPYC), summing to 39 s.", "Together these used 65 vCPU-minutes."]}}